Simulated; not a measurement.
{"formula": "Fe2Pd8Sn", "space_group": "C2/m", "property": "orbital make-up of the electronic states", "method": {"name": "r²SCAN, with Löwdin's projections of the states", "program": "our DFT code", "known_error": "In our tests on 61 crystals, our DFT code and VASP agreed within 0.05 eV on a centre and 1 point on a share nine times in ten, but another choice of orbitals often changes a share by 10 to 60% of itself, and typically moves a centre by 0.1 eV, or by 0.3 for an early metal's d and 0.7 for a metal's p."}, "notes": ["Our DFT code projects the states on free atoms' orbitals, made orthogonal by Löwdin's method, and our own script averages over energy, so counts and shares are approximate.", "A shell's centre is the mean energy of the middle 80% of its filled states, over all its element's atoms, and its marks are the means around their 10% and 90% points. Its count includes its share of the bonds, so a formally empty shell has one too.", "Energies are from the Fermi level, and states are counted down to −12 eV, or −17 for Sn 5s and Sn 5p. A shell may have gaps between its marks, so its centre is a mean and needn't be a level. Weight in a distant band can pull a mark far out, and the centre too.", "Densities of states are of both spins, and are converged to about 5%, except beside narrow peaks and in dips. Those at the Fermi level are averaged over about 0.1 eV, so beside a steep edge they take in its tail.", "The rest of the states lies in shells that aren't named, such as most elements' outer s, or in no orbital, as between the atoms. Most metals' empty p shells aren't projected on, so their neighbours' counts and shares take in part of that weight.", "These states are calculated without spin–orbit coupling, which would split Sn 5p.", "The remaining notes are on the crystal's structure and ground state.", "r²SCAN puts the magnetic metals Cr, Fe and Co too low in energy beside many of their compounds, so one that has been made can seem unstable, most of all where that element is among its competing phases.", "r²SCAN can give a metal moments that are too large, or that the real one lacks, and can choose the wrong order."], "values": {"filled_shells": {"Fe 3d": {"electrons_per_atom": 6.4, "centre_eV": -3.97, "lower_mark_eV": -5.5, "upper_mark_eV": -1.2}, "Pd 4d": {"electrons_per_atom": 9.4, "centre_eV": -2.97, "lower_mark_eV": -5.0, "upper_mark_eV": -1.1}, "Sn 5s": {"electrons_per_atom": 1.4, "centre_eV": -8.14, "lower_mark_eV": -9.5, "upper_mark_eV": -2.0}, "Sn 5p": {"electrons_per_atom": 2.6, "centre_eV": -4.07, "lower_mark_eV": -6.0, "upper_mark_eV": -0.8}}, "states_at_the_fermi_level_per_eV_per_atom": 0.51, "mean_states_per_eV_per_atom_in_ranges_from_the_fermi_level": {"−1.5 to 0 eV": 0.99, "−0.3 to 0 eV": 0.51, "0 to 0.3 eV": 0.53, "0 to 1.5 eV": 0.69}, "shares_at_the_fermi_level_percent": {"Pd 4d": 42, "Fe 3d": 30, "Sn 5p": 6, "Sn 5s": 2, "the rest": 20}, "states_at_the_fermi_level_per_eV_per_atom_of_its_element": {"Fe 3d": 0.85, "Pd 4d": 0.29, "Sn 5s": 0.087, "Sn 5p": 0.35}}, "structure": {"cell": {"a": 13.865, "b": 4.007, "c": 6.189, "beta": 106.39}, "sites": [["Fe", "4i", 0.2781, 0, 0.3486], ["Pd", "4i", 0.101, 0, 0.4672], ["Pd", "4i", 0.1813, 0, 0.9229], ["Pd", "4i", 0.3483, 0, 0.7847], ["Pd", "4i", 0.4557, 0, 0.2683], ["Sn", "2a", 0, 0, 0]], "relaxed_in": "r²SCAN", "starting_structure": "a calculated one from the Alexandria database"}, "ground_state": {"method": "r²SCAN", "program": "our DFT code", "energy_above_hull_meV_per_atom": 24, "magnetic_order": "ferromagnetic"}, "notes_on_the_results": {"notes": ["Within 1.5 eV of the Fermi level the density of states, per eV and atom and averaged over about 0.1 eV, is highest (1.61) at the lower end of that range. Within 1.5 eV of the Fermi level it is lowest (0.47) at the upper end of that range."]}, "run_times": {"this_property": ["Our DFT code, r²SCAN single point with density of states (11 atoms, 486 k-points, 3,179-point k-mesh for the density of states, spin-polarised): 4.5 min on 16 vCPUs (Intel Xeon)."]}}